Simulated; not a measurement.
{"formula": "MgNiW2O8", "space_group": "P1", "property": "magnetic ground state among collinear orders", "method": {"name": "r²SCAN+U (U = 2.4 eV on Ni and 3 eV on W)", "program": "dft", "known_error": "On oxides and halides with a U in our tests, it told rightly whether a magnet has a net moment or is an antiferromagnet in 158 of 184, missed measured ordered moments by 0.3 μB on average, and gave an order to 10 of 11 that really have none. Its competing phases and elements may have used any of our builds. Put on one zero, their energies agreed within 0.13 meV per atom in nine of ten, but about one magnetic run in fifty ended in another state."}, "notes": ["The moments are spins alone, and a site's is that within a sphere whose radius is about 0.4 of its atom's shortest bond.", "The values with spin–orbit coupling rest on a further run, with no atom moved and the spins started along c. All the others leave it out.", "In our tests on oxides of divalent Mn or Ni, the gap in r²SCAN with a U was mostly too narrow, by up to 1.8 eV."], "caution": "Some of these results are doubtful; see the notes after them.", "structure": {"cell": {"a": 4.919, "b": 5.709, "c": 5.769, "alpha": 69.64, "beta": 88.72, "gamma": 64.58}, "sites": [["Mg", "1a", 0, 0, 0], ["Ni", "1a", 0.5245, 0.9607, 0.6961], ["W", "1a", 0.2961, 0.426, 0.0394], ["W", "1a", 0.7614, 0.482, 0.3871], ["O", "1a", 0.1976, 0.2509, 0.3762], ["O", "1a", 0.2597, 0.2039, 0.8978], ["O", "1a", 0.2964, 0.7228, 0.7941], ["O", "1a", 0.3588, 0.6677, 0.2501], ["O", "1a", 0.7044, 0.2381, 0.1619], ["O", "1a", 0.7483, 0.2008, 0.653], ["O", "1a", 0.7751, 0.7057, 0.5234], ["O", "1a", 0.8587, 0.6876, 0.0411]], "relaxed_in": "r²SCAN+U (U = 2.4 eV on Ni and 3 eV on W)", "starting_structure": "a calculated one from the Materials Project"}, "values": {"magnetic_order": "antiferromagnetic", "kind_of_order_is_decided_in_this_method": true, "net_moment_μB_per_formula_unit": 0.0, "site_moments_μB": {"Ni": [1.71, -1.71]}, "with_spin_orbit": {"sizes_of_spin_moments_μB": {"Ni": 1.71}}, "without_it_on_the_same_k_points": {"sizes_of_spin_moments_μB": {"Ni": 1.71}}, "list_of_orders": [{"order": "the ground state's order (spins opposed in all of the Ni–Ni pairs at 4.92 Å, half at 5.71 Å, all at 5.77 Å and none at 6.55 Å)", "energy_meV_per_magnetic_atom": -3.1}, {"order": "spins opposed in all of the Ni–Ni pairs at 4.92 Å, half at 5.71 Å, none at 5.77 Å and none at 6.55 Å", "energy_meV_per_magnetic_atom": -2.9}, {"order": "spins opposed in none of the Ni–Ni pairs at 4.92 Å, all at 5.71 Å, none at 5.77 Å and all at 6.55 Å", "energy_meV_per_magnetic_atom": -2.6}, {"order": "spins opposed in none of the Ni–Ni pairs at 4.92 Å, none at 5.71 Å, all at 5.77 Å and all at 6.55 Å", "energy_meV_per_magnetic_atom": -1.8}, {"order": "parallel spins", "energy_meV_per_magnetic_atom": 0}]}, "ground_state": {"method": "r²SCAN+U", "program": "dft", "energy_above_hull_meV_per_atom": 52}, "notes_on_the_results": {"notes": ["By their coarse meshes of k-points, the list's energies can be several meV off.", "Learned potentials relaxed some other structures of this formula and put them higher, and DFT didn't calculate them, so one may still be lower.", "Spins are opposed in all of the Ni–Ni pairs at 4.92 Å and in half at 5.71 Å. The spins form alternating (111) layers, 3.7 Å apart.", "This is the lowest state found from nine collinear starts. The list's distances and energies, per Ni, are from rougher runs with fewer k-points, on the structure relaxed from parallel spins. With the full k-points, and relaxed only where that promised a gain, this state lies 3.1 meV per Ni below parallel spins. Relaxing this order promised next to no gain, so its structure is the one to which the parallel start relaxed. The list leaves out further states, from −0.7 up."]}}